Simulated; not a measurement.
{"formula": "BaGaBi2", "space_group": "C2/c", "property": "electric field gradients and quadrupole couplings", "method": {"name": "r²SCAN+rVV10", "program": "dft", "known_error": "In our tests on 74 crystals, 83 quadrupole couplings of various elements lay typically 10% from the measured ones, and within 25% four times in five, though small ones can be far off."}, "notes": ["The gradients are for atoms at rest. Vzz is the tensor's principal value of largest size. A coupling is the size of eQVzz/h, for the isotope's tabulated quadrupole moment Q (Stone, IAEA, INDC(NDS)-0833, 2021, and for Bi arXiv:2503.19488). The gradients are calculated with harder PAW data than usual, which can change the gradients at elements other than Bi by about a tenth.", "Spin–orbit coupling is left out, which can move the gradients at and beside Bi. In our tests it moved some heavy elements' by next to nothing, and Bi's in Bi₂Se₃ by over half."], "caution": "Some of these results are doubtful; see the notes after them.", "values": {"sites": {"Ba": {"Vzz_1e21_V_per_m2": -2.59, "asymmetry": 0.4, "isotope": "137Ba", "quadrupole_coupling_size_MHz": 14.8, "highest_NQR_line_MHz": 7.58}, "Ga": {"Vzz_1e21_V_per_m2": 1.5, "asymmetry": 0.76, "isotope": "69Ga", "quadrupole_coupling_size_MHz": 6.21, "highest_NQR_line_MHz": 3.39}, "Bi": {"Vzz_1e21_V_per_m2": 45.7, "asymmetry": 0.52, "Vzz_axis": "at 90° to its shortest bond (to Ga)", "isotope": "209Bi", "quadrupole_coupling_size_MHz": 466, "highest_NQR_line_MHz": 75.9}}}, "structure": {"cell": {"a": 6.767, "b": 13.019, "c": 6.726, "beta": 118.47}, "sites": [["Ba", "4e", 0, 0.1373, 0.25], ["Ga", "4e", 0, 0.7259, 0.25], ["Bi", "8f", 0.1908, 0.3916, 0.1434]], "relaxed_in": "r²SCAN+rVV10", "starting_structure": "a calculated one from the Alexandria database"}, "ground_state": {"method": "r²SCAN+rVV10", "program": "dft", "energy_above_hull_meV_per_atom": 49, "magnetic_order": "none"}, "notes_on_the_results": {"notes": ["By Löwdin's projections, Bi's p orbital along the axis of Vzz holds 0.97 electrons, and the two across it 1.16 each on average. These counts move charge from anions to cations, so they compare only between sites with like neighbours, and to about 0.03 electron. In our tests an imbalance of under 0.2 electron followed the gradient poorly.", "At Ba and Ga, a coarser mesh of k-points may change the gradient by up to a quarter, or by 0.04 × 10²¹ V/m² where it is small."]}, "run_times": {"this_property": ["r²SCAN+rVV10 single point with electric field gradients, 2 runs (8 atoms, 800 eV cutoff): 59 s (720 k-points) and 1.9 min (12×12×12 k-mesh) on 16 vCPUs (AMD EPYC).", "r²SCAN+rVV10 single point (8 atoms, 336 k-points): 17 s on 16 vCPUs (AMD EPYC).", "Together these used 50 vCPU-minutes."]}}